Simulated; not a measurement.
{"formula": "Y3Cu8Zn", "space_group": "R3m", "property": "relaxed structure and formation energy", "method": {"name": "r²SCAN", "program": "our DFT code", "known_error": "On alloys and other crystals with few anions or none in our tests, it missed measured formation enthalpies by 0.05 eV per atom and volumes by 1.5% on average. Its competing phases and elements may have used any of our builds. Put on one zero, their energies agreed within 0.13 meV per atom in nine of ten, but about one magnetic run in fifty ended in another state."}, "notes": ["A learned potential took the relaxation's first steps, and DFT finished it. No distortion of lower symmetry was looked for, except any that an order of spins or orbitals brings, so the crystal may be unstable against one.", "The hull is built from a list of measured and predicted phases of these elements, in the same method. Most of those were relaxed by a learned potential and then loosely by DFT, which in a few left the potential's cell as it was.", "In our tests the cohesive energies of 22 transition metals missed by 0.4 eV per atom on average, and a compound carries its elements' errors in proportion.", "The states at the Fermi level are averaged over about 0.1 eV.", "A label such as Y1 counts that element's sites, in the structure's order.", "The formation energy is relative to hcp Y (ferromagnetic in r²SCAN, unlike the real metal; the moments lower that metal by about 40 meV per Y atom), fcc Cu and hcp Zn.", "Our list of phases has no other structure of this formula, so none was compared."], "structure": {"cell": {"a": 5.097, "c": 25.203}, "sites": [["Y", "3a", 0, 0, 0], ["Y", "3a", 0, 0, 0.1276], ["Y", "3a", 0, 0, 0.5171], ["Cu", "3a", 0, 0, 0.3185], ["Cu", "3a", 0, 0, 0.8209], ["Cu", "9b", 0.1673, 0.8327, 0.4014], ["Cu", "9b", 0.1704, 0.8296, 0.9039], ["Zn", "3a", 0, 0, 0.6386]], "relaxed_in": "r²SCAN", "before_relaxation": {"source": "a calculated one from the Alexandria database", "space_group": "R3m", "cell": {"a": 5.16, "c": 25.357}, "sites": [["Y", "3a", 0, 0, 0], ["Y", "3a", 0, 0, 0.1273], ["Y", "3a", 0, 0, 0.5162], ["Cu", "3a", 0, 0, 0.3182], ["Cu", "3a", 0, 0, 0.8201], ["Cu", "9b", 0.1672, 0.8328, 0.4012], ["Cu", "9b", 0.1701, 0.8299, 0.9032], ["Zn", "3a", 0, 0, 0.6385]]}}, "values": {"formation_energy_eV_per_atom": -0.173, "energy_above_hull_meV_per_atom": 72, "cohesive_energy_eV_per_atom": 3.92, "band_gap_eV": 0.0, "states_at_fermi_level_per_eV_per_atom": 0.62, "unenhanced_sommerfeld_coefficient_mJ_per_K2_per_mol_of_atoms": 1.46, "density_g_per_cm3": 7.38, "volume_Å3_per_atom": 15.75, "magnetic_order": "none", "dimensions_of_bonding": 3, "is_polar": true, "nearest_neighbours_Å": {"Cu–Cu": 2.49, "Cu–Zn": 2.83, "Y–Cu": 2.85}, "neighbours": {"Y1": "12 Cu (3 at 2.85, 3 at 2.97 and 6 at 3.07 Å), 3 Zn at 3.03 Å and 1 Y at 3.22 Å", "Y2": "12 Cu (6 at 2.96, 3 at 3.02 and 3 at 3.12 Å) and 4 Y (1 at 3.22 and 3 at 3.27 Å)", "Y3": "12 Cu (6 at 2.88, 3 at 3.04 and 3 at 3.27 Å), 1 Zn at 3.06 Å and 3 Y at 3.27 Å", "Cu1": "6 Cu (3 at 2.50 and 3 at 2.56 Å), 3 Zn at 2.96 Å and 3 Y at 2.97 Å [icosahedron]", "Cu2": "6 Cu (3 at 2.58 and 3 at 2.62 Å) and 6 Y (3 at 3.02 and 3 at 3.04 Å) [icosahedron]", "Cu3": "6 Cu (2 at 2.54, 3 at 2.56 and 1 at 2.62 Å), 1 Zn at 2.83 Å and 5 Y (2 at 2.96, 2 at 3.07 and 1 at 3.27 Å) [icosahedron]", "Cu4": "6 Cu at 2.49 to 2.61 Å, 4 Y (1 at 2.85, 2 at 2.88 and 1 at 3.12 Å) and 2 Zn at 3.07 Å [icosahedron]", "Zn": "12 Cu (3 at 2.83, 3 at 2.96 and 6 at 3.07 Å) and 4 Y (3 at 3.03 and 1 at 3.06 Å)"}, "lowest_mixture_of_other_formulas": [{"formula": "YCu5", "space_group": "P6/mmm", "share_of_atoms": 0.5, "formation_energy_eV_per_atom": -0.194, "structure_is_from": "the Materials Project"}, {"formula": "YCu2", "space_group": "Imma", "share_of_atoms": 0.375, "formation_energy_eV_per_atom": -0.244, "structure_is_from": "the Materials Project"}, {"formula": "YZn2", "space_group": "Imma", "share_of_atoms": 0.125, "formation_energy_eV_per_atom": -0.453, "structure_is_by_analogy": true}], "energy_above_that_mixture_meV_per_atom": 72}, "repeats": [{"of": "relaxation and ground state", "report": ["VASP relaxed Y₃Cu₈Zn again in r²SCAN, from our DFT code's structure but with its own starting spins, with VASP's own PAW files and energies of the elements. Our DFT code's values are in brackets.", "It has space group R3m, with a = 5.099 Å (5.097 Å), c = 25.188 Å (25.203 Å), and no atom shifted by more than 0.012 Å within the cell.", "Formation energy: −0.174 eV per atom (−0.173).", "Volume: 15.76 Å³ per atom (15.75).", "Gap: 0.00 eV (0.00)."], "run_times": {"this_calculation": ["The learned potential PET-OMat, finite-difference Hessian to precondition DFT's relaxation, 2 runs (12 atoms): 10 s each on 4 vCPUs (Intel Xeon)."]}}], "notes_on_the_results": {"notes": ["No lower state came from starting with parallel or opposed spins."]}, "run_times": {"relaxation_and_ground_state": ["The learned potential PET-MAD, first guess at the structure, which DFT may not use (12 atoms): 12 s on 4 vCPUs (Intel Xeon).", "Our DFT code, r²SCAN single point, 8 runs (12 atoms): from 14 s (256 k-points, light settings) to 61 s (500 k-points) on 4 vCPUs, summing to 4.3 min.", "Our DFT code, r²SCAN single point, 4 runs (24 atoms, spin-polarised, light settings): from 14 s (98 k-points) to 56 s (128 k-points) on 16 vCPUs, summing to 2.1 min.", "Our DFT code, r²SCAN relaxation (12 atoms, 242 k-points, 5 steps): 18 s on 16 vCPUs (Intel Xeon).", "Our DFT code, r²SCAN single point with band energies (12 atoms, 256 k-points, bands at 150 k-points): 15 s on 16 vCPUs (AMD EPYC).", "Together these used 60 vCPU-minutes."]}}